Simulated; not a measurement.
{"formula": "AuInS2", "space_group": "Pccm", "property": "band gap", "method": {"name": "HSE06, without phonons or spin–orbit coupling, but for the values that name the coupling", "program": "dft", "known_error": "In our tests on 150 semiconductors to which it gave 1 to 4 eV, HSE06 missed the measured gap by 0.3 eV on average, and was up to about 1 eV too narrow in ionic ones."}, "notes": ["The change that spin–orbit coupling makes to the gap is from HSE06 made self-consistent with it.", "In our tests on 16 gaps under 4 eV, HSE06 with the coupling was 0.2 eV narrower than measured on average, and it can be 1 eV narrower in an ionic crystal.", "Coordinates of k are in the reciprocal axes of the conventional cell."], "values": {"band_gap_eV": 2.06, "gap_type": "indirect", "valence_top_at": "zone-boundary point k = (0, 0.5, 0)", "conduction_bottom_at": "Γ", "least_direct_gap_eV": 2.68, "least_direct_gap_at": "zone-boundary point k = (0, 0.5, 0)", "band_gap_with_spin_orbit_eV": 1.97, "least_direct_gap_with_spin_orbit_eV": 2.53}, "structure": {"cell": {"a": 4.32, "b": 6.647, "c": 6.628}, "sites": [["Au", "2a", 0, 0, 0], ["In", "2g", 0, 0.5, 0.25], ["S", "4q", 0.2929, 0.2898, 0]], "relaxed_in": "r²SCAN+rVV10", "starting_structure": "a calculated one from the Alexandria database"}, "ground_state": {"method": "r²SCAN+rVV10", "program": "dft", "energy_above_hull_meV_per_atom": 34, "band_gap_eV": 1.47, "band_gap_with_spin_orbit_eV": 1.37, "magnetic_order": "none"}, "notes_on_the_results": {"notes": ["The remaining notes are on the crystal's structure and ground state.", "The crystal lies 34 meV per atom above another structure of this formula, one from OQMD in space group R-3m."]}, "run_times": {"this_property": ["HSE06 single point with band energies, 2 runs (8 atoms): 10 s (36 k-points, bands at 1 k-point) and 19 s (108 k-points, bands at 3 k-points) on 16 vCPUs (AMD EPYC).", "HSE06+SOC single point with band energies (8 atoms, 36 k-points, bands at 1 k-point): 42 s on 16 vCPUs (AMD EPYC).", "Together these used 19 vCPU-minutes."]}}